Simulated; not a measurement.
{"formula": "Ba4In2Te2Se5", "space_group": "P4/mbm", "property": "electronic permittivity and Born charges", "method": {"name": "HSE06 perturbation theory, with the ions held, on the structure from r²SCAN+rVV10", "program": "dft", "known_error": "In our tests of HSE06 on 19 crystals without moments, the electronic permittivity was typically 2% from the measured one, and at worst 35% too low."}, "notes": ["Those differ slightly, which adds to the error of any difference between the runs, and can by itself fail a check.", "The indices and the reflectance, at normal incidence, hold well below the gap and above the vibrations, and the polarisability is by Clausius and Mossotti's relation. A single permittivity is a mean over directions, and the single index and the reflectance follow from the mean electronic permittivity. The principal indices are listed lowest first, and the birefringence is their spread.", "Tensors have x along a and y in the plane of a and b, and a Born tensor is that of the atom at its site's listed position, with a row for each direction of the field. An element's sites are numbered in the structure's order.", "The structure's stability wasn't tested in HSE06.", "The values leave out spin–orbit coupling.", "The remaining notes are on the crystal's structure and ground state.", "The gap in r²SCAN+rVV10 is typically 20 to 30% too narrow, by our tests.", "With spin–orbit coupling a gap in r²SCAN+rVV10 is usually too narrow, so it needn't be nearer the real one than the gap without."], "caution": "Some of these results are doubtful; see the notes after them.", "values": {"electronic_permittivity": 6.14, "refractive_index": 2.48, "principal_refractive_indices": [2.43, 2.43, 2.569], "birefringence": 0.139, "reflectance_below_the_gap": 0.18, "electronic_polarisability_Å3_per_formula_unit": 63.3, "electronic_permittivity_tensor": [[5.9, 0, 0], [0, 5.9, 0], [0, 0, 6.6]], "born_charges_e": [{"site": "Ba1", "mean": 2.78, "tensor": [[2.86, 0.12, 0], [-0.12, 2.86, 0], [0, 0, 2.63]]}, {"site": "Ba2", "mean": 2.82, "tensor": [[2.72, -0.1, 0], [-0.1, 2.72, 0], [0, 0, 3.02]]}, {"site": "In", "mean": 2.62, "tensor": [[2.32, -0.39, 0], [-0.39, 2.32, 0], [0, 0, 3.23]]}, {"site": "Te", "mean": -1.86, "tensor": [[-1.88, -0.09, 0], [-0.09, -1.88, 0], [0, 0, -1.82]]}, {"site": "Se1", "mean": -2.73, "tensor": [[-2.59, 0.27, 0], [-0.27, -2.59, 0], [0, 0, -3.0]]}, {"site": "Se2", "mean": -2.5, "tensor": [[-2.36, -0.3, -0.19], [-0.3, -2.36, -0.19], [-0.39, -0.39, -2.78]]}]}, "structure": {"cell": {"a": 8.605, "c": 11.338}, "sites": [["Ba", "4e", 0, 0, 0.2867], ["Ba", "4g", 0.155, 0.655, 0], ["In", "4f", 0, 0.5, 0.345], ["Te", "4h", 0.1815, 0.6815, 0.5], ["Se", "2a", 0, 0, 0], ["Se", "8k", 0.3408, 0.8408, 0.1977]], "relaxed_in": "r²SCAN+rVV10", "starting_structure": "a calculated one from the Materials Project"}, "ground_state": {"method": "r²SCAN+rVV10", "program": "dft", "energy_above_hull_meV_per_atom": 0, "magnetic_order": "none"}, "notes_on_the_results": {"notes": ["The field's k-mesh was a little too coarse. So HSE06's response is corrected by two thirds of the change that r²SCAN shows from that mesh to a converged one, since HSE06's electronic permittivity changed by about that share in our tests. Uncorrected, the mean electronic permittivity is 5.99.", "The remaining notes are on the crystal's structure and ground state.", "The ground state's band edges weren't searched for again with spin–orbit coupling, so its gap with that may be too wide."]}, "run_times": {"this_property": ["HSE06 single point (26 atoms, 8 k-points): 1.7 min on 16 vCPUs (Intel Xeon).", "HSE06 DFPT permittivity and Born charges with their ground state (26 atoms, 8 k-points): 23 min on 32 vCPUs (AMD EPYC).", "r²SCAN DFPT permittivity and Born charges with their ground state (26 atoms, 8 k-points): 2.9 min on 16 vCPUs (AMD EPYC).", "r²SCAN DFPT permittivity and Born charges with their ground state (26 atoms, 36 k-points, further k-points of its own for the field's response): 73 s on 16 vCPUs (Intel Xeon).", "Together these used 14 vCPU-hours."]}}